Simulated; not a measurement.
{"formula": "CaAu5", "space_group": "F-43m", "property": "electron–phonon coupling and superconductivity", "method": {"name": "Harmonic phonons and their coupling to the electrons by linear response in r²SCAN, without spin–orbit coupling, and then the isotropic Eliashberg equations, with an assumed μ* of 0.13, the conventional value (arXiv:cond-mat/9604124), which we take at the phonons' root mean square energy", "program": "our DFT code", "known_error": "In our tests on 39 superconductors it gave 0.3 to 5.5 times the measured transition temperature, and typically 1.3 times, on 20 its λ was typically 1.5 times the value inferred from experiment, and a few metals that hardly superconduct, or don't, got transitions of up to 12 K."}, "notes": ["The mesh of phonons stands for a supercell 11 Å wide. The electrons' smearing of 0.4 eV, with which the phonons were calculated, can hide a weak charge-density wave. For the sums over the Fermi surface, the phonons and their coupling were interpolated onto a much denser mesh.", "Spin–orbit coupling is left out, which may matter with Au.", "Our own script gets the gap at 0 K, which is Δ and not 2Δ, from the isotropic transition by Mitrović's fit, the coherence length from that gap, and the penetration depth from λ and the plasma energy, as means over directions for a crystal without defects."], "caution": "Some of these results are doubtful; see the notes after them.", "values": {"electron_phonon_coupling_lambda": 0.53, "lambda_by_the_element_that_moves": {"Ca": 0.02, "Au": 0.51}, "three_lowest_branches_share_of_lambda_percent": 39, "most_strongly_coupled_share_of_the_zone_that_gives_half_of_lambda_percent": 43, "superconducting_temperature_K": 0.45, "superconducting_temperature_at_other_mu_star_K": {"0.10": 0.73, "0.16": 0.25}, "superconducting_temperature_anisotropic_K": 0.5, "superconducting_temperature_by_mcmillans_formula_K": 0.51, "superconducting_temperature_by_allen_and_dynes_formula_K": 0.52, "superconducting_gap_meV": 0.069, "london_penetration_depth_nm": 54, "coherence_length_nm": 1600, "sommerfeld_coefficient_with_phonon_enhancement_mJ_per_K2_per_mol_of_formula_units": 5.3, "states_of_both_spins_at_fermi_level_per_eV_per_atom": 0.25, "plasma_energy_eV": 4.5, "root_mean_square_fermi_speed_1e6_m_per_s": 0.79, "coupling_weighted_logarithmic_mean_phonon_energy_meV": 4.7, "coupling_weighted_root_mean_square_phonon_energy_meV": 6.8, "lambda_times_mean_square_phonon_energy_meV2": 24, "phonon_energy_below_which_half_of_lambda_lies_meV": 4.1, "highest_phonon_energy_meV": 27}, "measured": ["Measured: superconducting temperature 0.38 K (AuBe5 type)."], "structure": {"cell": {"a": 7.794}, "sites": [["Ca", "4a", 0, 0, 0], ["Au", "4c", 0.25, 0.25, 0.25], ["Au", "16e", 0.6247, 0.6247, 0.6247]], "relaxed_in": "r²SCAN", "starting_structure": "a calculated one from the Materials Project"}, "ground_state": {"method": "r²SCAN", "program": "our DFT code", "energy_above_hull_meV_per_atom": 1, "magnetic_order": "none"}, "notes_on_the_results": {"notes": ["The anisotropic transition temperature is from equations that let the gap vary over the Fermi surface, and follow the density of states away from the Fermi level. At a quarter of that temperature, the middle 90% of the states at the Fermi level have gaps of 0.068 to 0.095 meV, a spread of 37% of their mean. With a transition under 1 K, that spread is unsure, and isn't among the values.", "With an eighth of the points on the mesh for the Fermi surface, λ comes out 5% higher, and the transition 0.1 K higher. That is usually mostly the coarser mesh's own error, and no error bar. The full mesh's density of states is within 3% of the converged one. The phonons' own mesh wasn't refined.", "The remaining notes are on the crystal's structure and ground state.", "Only estimates put some other structures of this formula higher, so one may still be lower. They rest partly on a stored DFT result in VASP's r²SCAN+rVV10, shifted by a fit to the scale of our DFT code's r²SCAN, and partly on a structure that a learned potential relaxed, and DFT didn't."]}, "run_times": {"this_property": ["Our DFT code, r²SCAN single point, 2 runs (6 atoms): 6 s (4×4×4 k-mesh) and 8 s (9×9×9 k-mesh) on 4 vCPUs (AMD EPYC).", "Our DFT code, r²SCAN relaxation (6 atoms, 7×7×7 k-mesh, 2 steps): 10 s on 4 vCPUs (AMD EPYC).", "Our DFT code, r²SCAN DFPT electron–phonon coupling with its ground state, Boltzmann resistivity and Eliashberg equations (6 atoms, 6×6×6 k-mesh, 2×2×2 q-mesh, 16×16×16 fine k- and q-mesh): 15 min on 16 vCPUs (AMD EPYC).", "Together these used 4.1 vCPU-hours."]}}